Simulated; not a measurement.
{"formula": "Ca8Zn2Al", "space_group": "Immm", "property": "orbital make-up of the electronic states", "method": {"name": "r²SCAN, with Löwdin's projections of the states", "program": "our DFT code", "known_error": "In our tests on 61 crystals, our DFT code and VASP agreed within 0.05 eV on a centre and 1 point on a share nine times in ten, but another choice of orbitals often changes a share by 10 to 60% of itself, and typically moves a centre by 0.1 eV, or by 0.3 for an early metal's d and 0.7 for a metal's p."}, "notes": ["Our DFT code projects the states on free atoms' orbitals, made orthogonal by Löwdin's method, and our own script averages over energy, so counts and shares are approximate.", "A shell's centre is the mean energy of the middle 80% of its filled states, over all its element's atoms, and its marks are the means around their 10% and 90% points. Its count includes its share of the bonds, so a formally empty shell has one too.", "In our tests against measurement (in arXiv:1505.05245 and arXiv:2007.11150), r²SCAN put the d states of Zn and Cd 1.6 to 3.2 eV too high.", "Energies are from the Fermi level, and states are counted down to −17 eV. A shell may have gaps between its marks, so its centre is a mean and needn't be a level. Weight in a distant band can pull a mark far out, and the centre too.", "Densities of states are of both spins, and are converged to about 5%, except beside narrow peaks and in dips. Those at the Fermi level are averaged over about 0.1 eV, so beside a steep edge they take in its tail.", "The rest of the states lies in shells that aren't named, such as most elements' outer s, or in no orbital, as between the atoms. Most metals' empty p shells aren't projected on, so their neighbours' counts and shares take in part of that weight.", "The empty d shell of Ca is projected on for the shares, and not for the counts.", "The d shell of Ca is wide enough to take in part of the neighbours' states, so its weight at the Fermi level can be too high."], "values": {"filled_shells": {"Zn 3d": {"electrons_per_atom": 10.0, "centre_eV": -6.93, "lower_mark_eV": -7.0, "upper_mark_eV": -6.9}, "Al 3p": {"electrons_per_atom": 3.9, "centre_eV": -1.1, "lower_mark_eV": -2.3, "upper_mark_eV": -0.3}}, "states_at_the_fermi_level_per_eV_per_atom": 0.69, "mean_states_per_eV_per_atom_in_ranges_from_the_fermi_level": {"−1.5 to 0 eV": 0.68, "−0.3 to 0 eV": 0.74, "0 to 0.3 eV": 0.67, "0 to 1.5 eV": 0.94}, "shares_at_the_fermi_level_percent": {"Ca 3d": 62, "Al 3p": 8, "the rest": 29}, "states_at_the_fermi_level_per_eV_per_atom_of_its_element": {"Ca 3d": 0.6, "Zn 3d": 0.005, "Al 3p": 0.63}}, "structure": {"cell": {"a": 5.124, "b": 8.663, "c": 15.651}, "sites": [["Ca", "4g", 0, 0.3089, 0], ["Ca", "4i", 0, 0, 0.1378], ["Ca", "8l", 0, 0.2193, 0.3373], ["Zn", "4j", 0.5, 0, 0.3135], ["Al", "2b", 0, 0.5, 0.5]], "relaxed_in": "r²SCAN", "starting_structure": "a calculated one from the Alexandria database"}, "ground_state": {"method": "r²SCAN", "program": "our DFT code", "energy_above_hull_meV_per_atom": 91, "magnetic_order": "none"}, "notes_on_the_results": {"notes": ["Within 1.5 eV of the Fermi level the density of states, per eV and atom and averaged over about 0.1 eV, is highest (1.44) at +1.40 eV. Within 1.5 eV of the Fermi level it is lowest (0.38) at the lower end of that range."]}, "run_times": {"this_property": ["Our DFT code, r²SCAN single point with density of states, 2 runs (11 atoms, 7×7×7 k-mesh, 14×14×14 k-mesh for the density of states): 48 to 67 s each on 16 vCPUs (AMD EPYC).", "Of these, the runs added for the analysis of the shells (methods run: r²SCAN) used 18 vCPU-minutes.", "Of these, the runs added for the analysis of the Fermi level (methods run: r²SCAN) used 13 vCPU-minutes.", "A calculation may also rest on runs that weren't added for it."]}}